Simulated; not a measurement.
{"formula": "AgCu2SbS4", "space_group": "I-42m", "property": "point defect", "of": {"defect": "Cr on Cu's site"}, "method": {"name": "HSE06 supercell at one k-point, with the atoms held where r²SCAN left them after a search in PBEsol, and corrected for its size", "program": "VASP 6.6.1, with our DFT code for the band gap and the permittivities, and pydefect 0.10.1 for the correction", "known_error": "Twelve levels of V to Ni in five semiconductors, none an oxide or halide, lay 0.2 eV too near the valence band on average and up to 0.75; those tests had no host whose gap r²SCAN closes."}, "notes": ["Charges from +3 to −1 were calculated, in a supercell of 48 atoms whose images lie 10.3 Å apart. There, at one mean-value k-point, away from Γ, VASP relaxed 27 defect structures with PBEsol, and then, with r²SCAN, the best at each charge that the defect held. A relaxation stops, often at its first step in the second functional, once it is predicted to gain under 4 meV more in the first or 8 meV in the second, and that gain is counted. One that runs out of steps may have up to 50 meV left. The size correction (after Kumagai and Oba) uses a static permittivity of 14.9 to 19.5 by axis, from our DFT code's perturbation theory with r²SCAN. That functional gives this crystal next to no gap, so the permittivity is a rough one, from a coarse k-mesh that avoids the points of high symmetry.", "Only the nearest neighbours are listed, so longer bonds may be left out.", "The values leave out spin–orbit coupling.", "The remaining notes are on the crystal's structure and ground state.", "r²SCAN puts Cu's and Ag's filled d levels too high, so such a compound's gap is typically 0.6 to 1.1 eV too narrow, and can close."], "caution": "Some of these results are doubtful; see the notes after them.", "structure": {"cell": {"a": 5.579, "c": 10.71}, "sites": [["Ag", "2a", 0, 0, 0], ["Cu", "4d", 0, 0.5, 0.25], ["Sb", "2b", 0, 0, 0.5], ["S", "8i", 0.2402, 0.2402, 0.3603]], "relaxed_in": "r²SCAN", "starting_structure": "a calculated one from the Alexandria database"}, "values": {"host_band_gap_eV": 0.71, "further_charges_may_be_stable": true}, "ground_state": {"method": "r²SCAN", "program": "our DFT code", "energy_above_hull_meV_per_atom": 18, "magnetic_order": "none"}, "notes_on_the_results": {"notes": ["VASP then ran HSE06 on three of the defect's structures and on the perfect cell, with the atoms held. Those are the states that were stable in r²SCAN or might become so, with any other spin that lay lowest in PBEsol but that neither of the two could hold, and the hybrid hasn't tested any other charge. The valence-band top is the perfect cell's highest level, moved by r²SCAN's step from its k-point to the true top, and the gap of 0.7 eV is HSE06's by our DFT code.", "The defect is neutral at every Fermi level, with no level found in the gap. No positive state was found to be stable in the gap. No negative state was found to be stable in the gap (though the crossing (0/−1) lies only 0.43 eV inside the conduction band).", "Counting from the valence-band top, the study from r²SCAN's energies, in the same gap, has (0/−1) shallow, about 0.017 eV from the valence-band top by a hydrogen-like model.", "At a charge of 0, with one unpaired electron and 44% of the atoms' spin on one Cr, it has 4 S at 2.11 to 2.16 Å, where Cu had 4 S at 2.30 Å.", "Where Cr has a partly filled d or f shell, its levels are less sure, since its structures and spins come from semilocal functionals, and a hybrid too can misplace such a shell. At a charge of +3 a state with two unpaired electrons lay lowest in PBEsol, but had some of its charge in a band. So the one that was kept, with no unpaired electrons, may be an excited state, and that charge more stable than it seems.", "These further numbers aren't settled. A state at a charge of +3 isn't counted, since a carrier is held only weakly or loosely, and a distortion that wasn't calculated might trap it. If it is counted, then by HSE06's own states, at +3, 0 and −1, (+3/0) lies 0.35 eV below the conduction-band bottom. The energy of so spread a hole depends on the cell. At its one k-point, the perfect crystal's highest filled level lies 0.20 eV below the valence-band top, and the hole gains up to 0.13 eV by exchange with itself.", "In r²SCAN the crystal's bands meet or nearly do, so its step to the valence-band top is rough."]}, "run_times": {"this_property": ["Our DFT code, r²SCAN single point (8 atoms, 75 k-points): 9 s on 4 vCPUs (AMD EPYC).", "Our DFT code, HSE06 single point with band energies, 2 runs (8 atoms, 5×5×5 k-mesh): 37 s (bands at 2 k-points) and 1.8 min (bands at 3 k-points) on 16 vCPUs (AMD EPYC).", "Our DFT code, HSE06 single point (8 atoms, 5×5×5 k-mesh): 39 s on 16 vCPUs (AMD EPYC).", "Our DFT code, r²SCAN single point with band energies (8 atoms, 147 k-points, bands at 4 k-points): 6 s on 4 vCPUs (AMD EPYC 9R45).", "Our DFT code, r²SCAN DFPT permittivity and Born charges with their ground state (8 atoms, 75 k-points): 9.4 min on 4 vCPUs (Intel Xeon 6975P-C).", "Our DFT code, r²SCAN DFPT Γ-point phonons with their ground state (8 atoms, 75 k-points): 47 min on 4 vCPUs (Intel Xeon Platinum 8259CL).", "pydefect, finite-size charge corrections, 28 runs: 2 to 3 s each on 4 vCPUs, summing to 59 s.", "Its runs, timed or not, include those on the perfect crystal, and the semilocal search for the defect's structures."]}}